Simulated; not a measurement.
{"formula": "CaRh3B2", "space_group": "P6/mmm", "property": "Bader charges", "method": {"name": "r²SCAN, with Bader's analysis of the density", "program": "our DFT code", "known_error": "In our tests on over 100 crystals, our DFT code's and VASP's mean charges of an element differed by 0.01 e in the median, and by about 0.3 e at most, in perchlorates, where our DFT code's match a calculation with all the electrons."}, "notes": ["A Bader charge is not an oxidation state: in a salt it's usually smaller, and in an alloy it also counts how the atoms share the space.", "Our own script averages the atoms' charges, and gives any maximum of the density on a bond between two like atoms of a non-metal or metalloid to those atoms.", "Electrons between the atoms, as in an electride, count as an atom's unless the density has a maximum there."], "values": {"mean_charges_e": {"Ca": 1.37, "Rh": -0.42, "B": -0.05}, "mean_basin_volumes_Å3": {"Ca": 12.4, "Rh": 16.8, "B": 7.7}}, "structure": {"cell": {"a": 5.56, "c": 2.914}, "sites": [["Ca", "1a", 0, 0, 0], ["Rh", "3g", 0.5, 0, 0.5], ["B", "2c", "1/3", "2/3", 0]], "relaxed_in": "r²SCAN", "starting_structure": "a measured one from the Crystallography Open Database"}, "ground_state": {"method": "r²SCAN", "program": "our DFT code", "energy_above_hull_meV_per_atom": 0, "magnetic_order": "none"}, "run_times": {"this_property": ["Our DFT code, r²SCAN single point with Bader charges (6 atoms, 1,377 k-points): 7 s on 4 vCPUs (AMD EPYC)."]}}